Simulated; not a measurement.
{"formula": "YNi3B2", "space_group": "P6/mmm", "property": "electric field gradients and quadrupole couplings", "method": {"name": "r²SCAN", "program": "dft", "known_error": "In our tests on 74 crystals, 83 quadrupole couplings of various elements lay typically 10% from the measured ones, and within 25% four times in five, though small ones can be far off."}, "notes": ["The gradients are for atoms at rest. Vzz is the tensor's principal value of largest size. A coupling is the size of eQVzz/h, for the isotope's tabulated quadrupole moment Q (Stone, IAEA, INDC(NDS)-0833, 2021)."], "caution": "Some of these results are doubtful; see the notes after them.", "values": {"sites": {"Y": {"Vzz_1e21_V_per_m2": 11.2, "asymmetry": 0.0}, "Ni": {"Vzz_1e21_V_per_m2": null}, "B": {"Vzz_1e21_V_per_m2": -0.62, "asymmetry": 0.0, "Vzz_axis": "along c", "isotope": "11B", "quadrupole_coupling_size_MHz": 0.606, "highest_NQR_line_MHz": 0.303}}}, "structure": {"cell": {"a": 4.95, "c": 3.117}, "sites": [["Y", "1a", 0, 0, 0], ["Ni", "3g", 0.5, 0, 0.5], ["B", "2c", "1/3", "2/3", 0]], "relaxed_in": "r²SCAN", "starting_structure": "a calculated one from the Alexandria database"}, "ground_state": {"method": "r²SCAN", "program": "dft", "energy_above_hull_meV_per_atom": 73, "magnetic_order": "none"}, "notes_on_the_results": {"notes": ["In 10²¹ V/m², Vzz comes out as −0.37 (asymmetry 0.52) at Ni. That isn't given as a value, since it changes much with the k-points.", "By Löwdin's projections, B's p orbital along the axis of Vzz holds 0.99 electrons, and the two across it 0.90 each on average. These counts move charge from anions to cations, so they compare only between sites with like neighbours, and to about 0.03 electron. In our tests an imbalance of under 0.2 electron followed the gradient poorly.", "At Y, a coarser mesh of k-points may change the gradient by up to a quarter, or by 0.04 × 10²¹ V/m² where it is small."]}, "run_times": {"this_property": ["r²SCAN single point with electric field gradients, 2 runs (6 atoms): 12 s (3,380 k-points) and 22 s (7,514 k-points) on 4 vCPUs (AMD EPYC).", "r²SCAN single point (6 atoms, 1,600 k-points): 9 s on 4 vCPUs (AMD EPYC).", "Together these used 2.9 vCPU-minutes."]}}